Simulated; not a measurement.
{"formula": "Pd5Zn2As", "space_group": "Pbam", "property": "electric field gradients and quadrupole couplings", "method": {"name": "r²SCAN", "program": "dft", "known_error": "In our tests on 74 crystals, 83 quadrupole couplings of various elements lay typically 10% from the measured ones, and within 25% four times in five, though small ones can be far off."}, "notes": ["The gradients are for atoms at rest. Vzz is the tensor's principal value of largest size. A coupling is the size of eQVzz/h, for the isotope's tabulated quadrupole moment Q (Stone, IAEA, INDC(NDS)-0833, 2021). A site's number counts its element's sites in the structure's order."], "caution": "Some of these results are doubtful; see the notes after them.", "structure": {"cell": {"a": 5.535, "b": 10.447, "c": 4.048}, "sites": [["Pd", "2a", 0, 0, 0], ["Pd", "4g", 0.1034, 0.2694, 0], ["Pd", "4h", 0.1834, 0.6014, 0.5], ["Zn", "4h", 0.1366, 0.8503, 0.5], ["As", "2c", 0, 0.5, 0]], "relaxed_in": "r²SCAN", "starting_structure": "a calculated one from the Alexandria database"}, "values": {"sites": {"Pd1": {"Vzz_1e21_V_per_m2": null}, "Pd2": {"Vzz_1e21_V_per_m2": null}, "Pd3": {"Vzz_1e21_V_per_m2": null}, "Zn": {"Vzz_1e21_V_per_m2": 3.12, "asymmetry": 0.0, "isotope": "67Zn", "quadrupole_coupling_size_MHz": 9.19, "highest_NQR_line_MHz": 2.76}, "As": {"Vzz_1e21_V_per_m2": 7.87, "asymmetry": 0.34, "Vzz_axis": "towards a neighbouring Pd", "isotope": "75As", "quadrupole_coupling_size_MHz": 59.2, "highest_NQR_line_MHz": 30.2}}}, "ground_state": {"method": "r²SCAN", "program": "dft", "energy_above_hull_meV_per_atom": 0, "magnetic_order": "none"}, "notes_on_the_results": {"notes": ["In 10²¹ V/m², Vzz comes out as −4.78 (asymmetry 0.78) at Pd1, −4.29 (asymmetry 0.08) at Pd2 and +1.11 (asymmetry 0.81) at Pd3. That isn't given as a value, since it's what is left of large parts that cancel, on which our codes have disagreed.", "By Löwdin's projections, As's p orbital along the axis of Vzz holds 1.18 electrons, and the two across it 1.22 each on average. These counts move charge from anions to cations, so they compare only between sites with like neighbours, and to about 0.03 electron. In our tests an imbalance of under 0.2 electron followed the gradient poorly.", "At Zn, a coarser mesh of k-points may change the gradient by up to a quarter, or by 0.04 × 10²¹ V/m² where it is small.", "Where the asymmetry is near 1, Vzz's sign and axis say little."]}, "run_times": {"this_property": ["r²SCAN single point with electric field gradients, 2 runs (16 atoms): 9 s (378 k-points) and 44 s (840 k-points) on 16 vCPUs.", "r²SCAN single point (16 atoms, 378 k-points): 16 s on 16 vCPUs (AMD EPYC).", "Together these used 18 vCPU-minutes."]}}